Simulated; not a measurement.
{"series": "Interstitial Pd at the 90° Shockley partial (double period) in diamond-cubic elements", "what_changes": "the host", "about": "These values are gathered from the members' own records, and the series may have further members that aren't given here. A pair of members is compared in the methods that have both. The methods disagree on it if two put it in opposite orders, each by more than any stated margin, and it's otherwise too close to tell if one is within that margin. Signs are counted likewise. A percentage is null where the mean size is within the margin. Agreement between methods doesn't show that they're right.", "quantities": [{"quantity": "the binding energy at the best place found, with the Fermi level at mid-gap unless a note says otherwise, in eV (positive for attraction)", "methods_and_checks": ["Plane-wave PAW DFT, on periodic arrays of dislocations 1 to 4 nm apart. r²SCAN relaxed the structures, and the other methods are single points. This kind of calculation missed its small check against measurements. In Si, r²SCAN binds neutral O 44% and neutral B 90% more strongly than measured, and neutral Au 53% more weakly, though measurements average over sites. A weaker check of sites, mostly against images of nitride alloys, passed with 9 of 10: in eight cases in GaN, AlN and diamond (four from one experiment) r²SCAN puts the solute on the observed side of the core, as its size alone would, and in GaN it picks the dislocation that gathers more Al, but not the one that gathers more Mg. Binding energies in other hosts, and the charge levels, are unchecked."], "members": [{"member": "Si", "r²SCAN": 0.81, "HSE06": 0.82, "dielectric-dependent r²SCAN hybrid": 0.83}, {"member": "Ge", "note": "Its record lists doubts.", "r²SCAN": 0.87, "HSE06": 0.84, "dielectric-dependent r²SCAN hybrid": 0.86}], "agreement": {"margin": 0.03, "all methods": {"on_each_member's_sign": {"agree": 2, "disagree": 0}, "on_each_pair's_order": {"agree": 0, "disagree": 0, "too_close_to_tell": 1}}, "HSE06 against r²SCAN": {"on_each_member's_sign": {"agree": 2, "disagree": 0}, "on_each_pair's_order": {"agree": 0, "disagree": 0, "too_close_to_tell": 1}, "mean_difference": -0.01, "mean_absolute_difference_as_percent_of_the_mean_size": 2.4, "mean_absolute_difference_in_changes_between_members_as_percent_of_their_mean_size": 66.7}, "dielectric-dependent r²SCAN hybrid against r²SCAN": {"on_each_member's_sign": {"agree": 2, "disagree": 0}, "on_each_pair's_order": {"agree": 0, "disagree": 0, "too_close_to_tell": 1}, "mean_difference": 0.005, "mean_absolute_difference_as_percent_of_the_mean_size": 1.8, "mean_absolute_difference_in_changes_between_members_as_percent_of_their_mean_size": 50.0}}}]}